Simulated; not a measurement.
{"formula": "Y4Al2O9", "space_group": "P2_1/c", "property": "Seebeck coefficient against doping and temperature", "of": {"carriers": "electrons"}, "method": {"name": "Boltzmann equation at a constant relaxation time, on HSE06's bands with spin–orbit coupling, as our own script fitted them to its levels and r²SCAN's", "program": "The DFT code and BoltzTraP2 26.3.1", "known_error": "In our only tests with gaps over 1 eV in r²SCAN, on three oxides and TiCoSb, whose gaps reach 2.2 eV, it fell short of all 14 measured coefficients, typically by a third. Our checks add no k-points between the lines that a note describes, so a value can occasionally be off by several times what they show, above all where many bands cross near an edge, as in a supercell."}, "notes": ["Each mass is that of one parabolic band with as many electrons and the same conductivity or Seebeck coefficient.", "The values without an axis are for grains of all orientations side by side. In so low a symmetry the axes are the conductivity's principal ones, which are found anew at each doping and temperature.", "While one sign of carrier conducts, the coefficient depends on how the relaxation time changes with energy, and not on its length. The second set of values has scattering in proportion to the density of states, which in doped crystals missed measurements by more, nearly always falling short, and sometimes had the wrong sign.", "The highest power factor is sought among the dopings of 10¹⁷ to 10²¹ per cm³ that give the coefficient the carriers' own sign, and leave the Fermi level within 0.5 eV of the gap.", "Doping only moves the Fermi level in the static crystal's bands, which is crude at 10²¹ per cm³. Phonon drag and polarons are left out, and whether the crystal can be so doped or so heated isn't calculated.", "The remaining notes are on the crystal's structure and ground state.", "The gap in r²SCAN is typically 20 to 30% too narrow, by our tests."], "caution": "Some of these results are doubtful; see the notes after them.", "values": {"net_doping_per_cm3": [1e+18, 1e+19, 1e+20, 1e+21], "seebeck_coefficient_microvolt_per_K": {"300 K": [-398, -208, -67, null], "600 K": [-489, -294, -121, null], "900 K": [-542, -346, -162, null]}, "seebeck_coefficient_with_scattering_by_density_of_states_microvolt_per_K": {"300 K": [-352, -165, -41, null], "600 K": [-439, -245, -81, null], "900 K": [-489, -293, -114, null]}, "seebeck_coefficient_by_axis_microvolt_per_K": {"best conducting": {"300 K": [-398, -208, -68, null], "600 K": [-490, -295, -122, null], "900 K": [-544, -348, -165, null]}, "second": {"300 K": [-398, -207, -66, null], "600 K": [-489, -294, -122, null], "900 K": [-542, -345, -162, null]}, "third": {"300 K": [-397, -207, -66, null], "600 K": [-488, -292, -119, null], "900 K": [-540, -344, -160, null]}}, "conductivity_over_relaxation_time_1e18_per_ohm_m_s": {"300 K": [0.058, 0.57, 5.3, null], "600 K": [0.055, 0.55, 5.2, null], "900 K": [0.052, 0.52, 4.9, null]}, "conductivity_over_relaxation_time_by_axis_1e18_per_ohm_m_s": {"best conducting": {"300 K": [0.06, 0.6, 5.6, null], "600 K": [0.058, 0.57, 5.5, null], "900 K": [0.055, 0.55, 5.2, null]}, "second": {"300 K": [0.058, 0.57, 5.3, null], "600 K": [0.055, 0.55, 5.2, null], "900 K": [0.052, 0.52, 4.9, null]}, "third": {"300 K": [0.055, 0.55, 5.1, null], "600 K": [0.053, 0.52, 4.9, null], "900 K": [0.05, 0.49, 4.7, null]}}, "fermi_level_above_the_conduction_band_bottom_eV": {"300 K": [-0.05, 0.01, 0.15, null], "600 K": [-0.17, -0.04, 0.14, null], "900 K": [-0.3, -0.11, 0.11, null]}, "conductivity_mass_in_electron_masses": {"300 K": [0.49, 0.49, 0.53, null], "600 K": [0.51, 0.52, 0.54, null], "900 K": [0.54, 0.54, 0.57, null]}, "seebeck_mass_in_electron_masses": {"300 K": [0.47, 0.48, 0.49, null], "600 K": [0.48, 0.48, 0.49, null], "900 K": [0.49, 0.49, 0.49, null]}, "highest_power_factor_over_relaxation_time_1e10_W_per_m_K2_s": {"300 K": 2.8, "600 K": 7.7, "900 K": 13}, "doping_at_that_power_factor_per_cm3": {"300 K": 3e+19, "600 K": 8e+19, "900 K": 1e+20}, "seebeck_coefficient_at_that_power_factor_microvolt_per_K": {"300 K": -131, "600 K": -136, "900 K": -146}, "gap_of_these_bands_eV": 6.12}, "structure": {"cell": {"a": 7.347, "b": 10.415, "c": 11.135, "beta": 108.35}, "sites": [["Y", "4e", 0.0852, 0.117, 0.4117], ["Y", "4e", 0.2321, 0.6118, 0.7131], ["Y", "4e", 0.2764, 0.0941, 0.8051], ["Y", "4e", 0.4092, 0.6326, 0.0587], ["Al", "4e", 0.0883, 0.6801, 0.3842], ["Al", "4e", 0.4551, 0.1748, 0.1243], ["O", "4e", 0.0258, 0.5244, 0.3293], ["O", "4e", 0.0332, 0.2286, 0.7477], ["O", "4e", 0.1134, 0.7366, 0.5366], ["O", "4e", 0.1891, 0.0033, 0.6064], ["O", "4e", 0.3185, 0.7228, 0.3824], ["O", "4e", 0.3218, 0.2366, 0.9779], ["O", "4e", 0.3334, 0.0002, 0.3911], ["O", "4e", 0.4329, 0.0104, 0.1414], ["O", "4e", 0.4759, 0.2418, 0.7659]], "relaxed_in": "r²SCAN", "starting_structure": "a calculated one from the Materials Project"}, "ground_state": {"method": "r²SCAN", "program": "dft", "energy_above_hull_meV_per_atom": 22, "magnetic_order": "none"}, "notes_on_the_results": {"notes": ["The bands are r²SCAN's, corrected by a fit to HSE06's own levels at 34 k-points. Near the edges the fit misses a point that is left out of it by about 3 meV, on average.", "The bands have a gap of 6.12 eV, against a gap of 5.15 eV in r²SCAN with spin–orbit coupling.", "Within 0.3 eV of their bottom, the conduction bands have minima at Γ (one valley).", "The sums count the calculated bands' states within 1.2 eV of the band edges, with BoltzTraP2's limit on the Fermi function's argument (fd._FD_XMAX) set to 60. For the second set, our script finds the mean squared velocity at each energy in bins of 0.005 meV, on up to eight randomly shifted k-meshes.", "BoltzTraP2 interpolated the bands from 294 k-points that symmetry leaves distinct, and misses further points near the edges by about 3 meV. The crystal's lattice planes lie up to 10.6 Å apart, so each k-point near a band edge was put on a line of 12 across the zone, at right angles to those planes. As a check, the sums were repeated with lines of half as many, and with a Fourier series that is smoother from one line to the next, each time with other random shifts. That changes the given tables of Seebeck coefficients and conductivities by 5% or less, with a coefficient's size taken as at least 86 μV/K and at most 500.", "A null Seebeck coefficient at one doping is where the Fermi level would lie over 0.5 eV beyond the gap, which wasn't calculated."]}, "run_times": {"this_property": ["r²SCAN+SOC single point with band energies, 7 runs (60 atoms, 12 k-points): from 32 s (bands at 4 k-points) to 2.4 min (bands at 36 k-points) on 16 vCPUs (AMD EPYC), summing to 11 min.", "Gaussian-process model of a hybrid's correction to the bands, 3 runs: 1 to 2 s each on 4 vCPUs (Intel Xeon), summing to 4 s.", "HSE06+SOC single point with band energies, 5 runs (60 atoms, 6 k-points, bands at 6 k-points, light settings): 3.2 to 9.8 min each on 32 vCPUs, summing to 33 min.", "r²SCAN+SOC single point with band energies, 6 runs (60 atoms, 12 k-points, bands at 32 k-points): 2.2 to 4.9 min each on 16 vCPUs (Intel Xeon), summing to 21 min.", "BoltzTraP2, band interpolation and Boltzmann transport, 3 runs (60 atoms, 47 bands): from 31 s (216 irreducible k-points) to 38 s (294 irreducible k-points) on 4 vCPUs (AMD EPYC), summing to 1.7 min.", "BoltzTraP2, band interpolation and search for valleys (60 atoms, 47 bands, 108 irreducible k-points): 2 s on 4 vCPUs (AMD EPYC).", "Together these used 26 vCPU-hours."]}}